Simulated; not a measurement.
{"formula": "NiPtF6", "space_group": "P-31c", "property": "orbital make-up of the electronic states", "method": {"name": "r²SCAN+U (U = 2.4 eV on Ni), with Löwdin's projections of the states", "program": "our DFT code", "known_error": "In our tests on eleven compounds of Cr to Ni, VASP's U, which acts on other orbitals than our DFT code's, gave the d states 1 to 9 points more of the valence edge, in one made the lowest empty state another band's, and moved the d states' centre up by up to 0.4 eV and the anion's p down by up to 0.6 in the five where those were compared, while another choice of orbitals often changes a share by 10 to 60% of itself."}, "notes": ["Our DFT code projects the states on free atoms' orbitals, made orthogonal by Löwdin's method, and our own script averages over energy, so counts and shares are approximate.", "A shell's centre is the mean energy of the middle 80% of its filled states, over all its element's atoms, and its marks are the means around their 10% and 90% points. Its count includes its share of the bonds, so a formally empty shell has one too.", "What a shell has below the lowest energy that is counted, as in the 2s bands of N, O and F, is left out, so its count can be short.", "Energies are from the valence-band top, and states are counted down to −12 eV. A shell may have gaps between its marks, so its centre is a mean and needn't be a level. Weight in a distant band can pull a mark far out, and the centre too.", "The U lowers the filled states of the shell that it acts on and raises the empty ones, so these figures depend on its size.", "The shares of the highest filled and the lowest empty state are means over any states that are degenerate with them. Those within 0.3 eV can differ, since a flatter band nearby can outweigh that state.", "The rest of the states lies in shells that aren't named, such as most elements' outer s, or in no orbital, as between the atoms. Most metals' empty p shells aren't projected on, so their neighbours' counts and shares take in part of that weight.", "These states are calculated without spin–orbit coupling, which would split Pt 5d.", "The remaining notes are on the crystal's structure and ground state.", "In our tests on five chlorides and bromides, the gap in r²SCAN with a U was up to 1.5 eV too narrow. We have tested no fluoride, whose gap may be several eV too narrow.", "With spin–orbit coupling a gap in r²SCAN+U is usually too narrow, so it needn't be nearer the real one than the gap without.", "r²SCAN+U can choose the wrong magnetic order, or give one to a crystal that really has none."], "caution": "The crystal's structure or ground state is in some doubt; see the notes after the results.", "values": {"filled_shells": {"Ni 3d": {"electrons_per_atom": 8.1, "centre_eV": -2.28, "lower_mark_eV": -5.2, "upper_mark_eV": -0.9}, "Pt 5d": {"electrons_per_atom": 7.4, "centre_eV": -3.2, "lower_mark_eV": -6.8, "upper_mark_eV": -0.2}, "F 2p": {"electrons_per_atom": 5.6, "centre_eV": -3.69, "lower_mark_eV": -6.3, "upper_mark_eV": -1.2}}, "shares_within_0.3_eV_of_the_valence_band_top_percent": {"Pt 5d": 46, "F 2p": 46, "Ni 3d": 7, "the rest": 1}, "shares_within_0.3_eV_of_the_conduction_band_bottom_percent": {"Pt 5d": 53, "F 2p": 32, "Ni 3d": 8, "the rest": 7}, "shares_of_the_highest_filled_state_percent": {"F 2p": 47, "Pt 5d": 44, "Ni 3d": 8, "the rest": 1}, "shares_of_the_lowest_empty_state_percent": {"Pt 5d": 53, "F 2p": 27, "Ni 3d": 13, "the rest": 7}, "other_spins_edge_below_the_valence_band_top_eV": 0.09, "other_spins_edge_above_the_conduction_band_bottom_eV": 0.04, "top_and_bottom_have_opposite_spins": true}, "structure": {"cell": {"a": 4.856, "c": 9.187}, "sites": [["Ni", "2c", "1/3", "2/3", 0.25], ["Pt", "2b", 0, 0, 0], ["F", "12i", 0.0021, 0.3278, 0.1231]], "relaxed_in": "r²SCAN+U (U = 2.4 eV on Ni)", "starting_structure": "a calculated one from the Alexandria database"}, "ground_state": {"method": "r²SCAN+U", "program": "our DFT code", "energy_above_hull_meV_per_atom": 9, "magnetic_order": "ferromagnetic"}, "notes_on_the_results": {"notes": ["The remaining notes are on the crystal's structure and ground state.", "The crystal lies 9 meV per atom above another structure of this formula, a measured one (COD 1536617) in space group R-3."]}, "run_times": {"this_property": ["Our DFT code, r²SCAN+U single point with density of states (16 atoms, 108 k-points, 1,014-point k-mesh for the density of states, spin-polarised): 28 s on 16 vCPUs (AMD EPYC)."]}}